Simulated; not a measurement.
{"formula": "NaAgSrI4", "space_group": "Imma", "property": "Bader charges", "method": {"name": "r²SCAN+rVV10, with Bader's analysis of the density", "program": "our DFT code", "known_error": "In our tests on over 100 crystals, our DFT code's and VASP's mean charges of an element differed by 0.01 e in the median, and by about 0.3 e at most, in perchlorates, where our DFT code's match a calculation with all the electrons."}, "notes": ["A Bader charge is not an oxidation state: in a salt it's usually smaller, and in an alloy it also counts how the atoms share the space.", "Our own script averages the atoms' charges, and gives any maximum of the density on a bond between two like atoms of a non-metal or metalloid to those atoms.", "The values leave out spin–orbit coupling.", "The remaining notes are on the crystal's structure and ground state.", "r²SCAN+rVV10 puts Cu's and Ag's filled d levels too high, so such a compound's gap is typically 1 to 2 eV too narrow, and can close.", "With spin–orbit coupling a gap in r²SCAN+rVV10 is usually too narrow, so it needn't be nearer the real one than the gap without."], "values": {"mean_charges_e": {"Na": 0.86, "Ag": 0.38, "Sr": 1.54, "I": -0.7}, "mean_basin_volumes_Å3": {"Na": 10.0, "Ag": 26.0, "Sr": 20.3, "I": 53.3}}, "structure": {"cell": {"a": 9.01, "b": 9.415, "c": 12.812}, "sites": [["Na", "4c", 0.25, 0.25, 0.25], ["Ag", "4e", 0, 0.25, 0.6465], ["Sr", "4a", 0, 0, 0], ["I", "8h", 0, 0.0139, 0.2531], ["I", "8i", 0.2476, 0.25, 0.5006]], "relaxed_in": "r²SCAN+rVV10", "starting_structure": "a calculated one from the Alexandria database"}, "ground_state": {"method": "r²SCAN+rVV10", "program": "our DFT code", "energy_above_hull_meV_per_atom": 31, "magnetic_order": "none"}, "run_times": {"this_property": ["Our DFT code, r²SCAN+rVV10 single point with Bader charges (14 atoms, 72 k-points): 77 s on 4 vCPUs (Intel Xeon)."]}}